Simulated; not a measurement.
{"formula": "LaCrO4(OH)", "space_group": "P2_1/c", "property": "lattice thermal conductivity", "of": {"temperature_K": 300}, "method": {"name": "the phonons' Boltzmann equation with three-phonon, four-phonon and isotope scattering, and wave-like tunnelling between branches, on forces from r²SCAN", "program": "The DFT code, and phono3py 4.13, with our own scripts for the force constants, the four-phonon rates and the isotopes' scattering", "known_error": "In our test of r²SCAN near 300 K on 44 crystals that are bonded in three dimensions, it lay typically 13% above single crystals' measured values and 50% above polycrystals', and one in ten was off by a factor of 2. None of those was a metal or a magnet, or held hydrogen. Our first tests had four-phonon rates from the quartic constants alone. With this record's method, on r²SCAN's or r²SCAN+rVV10's forces from the DFT code, 68 crystals' conductivities near 300 K lay a median of 12% above their measured values, and missed them by a factor of 1.3 on average. Most of those have no molecular ion."}, "notes": ["The conductivity is a mean over directions, for the perfect lattice as it is at 0 K, whether or not that survives to this temperature.", "The force constants were fitted to the forces in 70 randomly displaced supercells, with Born charges found by perturbation theory with r²SCAN.", "The strongest bonds set the cubic forces' share, which says little of a loosely held atom.", "The carriers' medians are weighted by the heat that each mode carries, and that of the free path needn't be the product of the other two. These medians follow whichever modes still carry the heat, so more scattering can raise them.", "Branches are counted from the lowest at each wavevector.", "The phonons' mesh has 189 wavevectors, and a listed mode's share of the heat is that of all its equivalent wavevectors together. The modes nearest Γ also stand for the longer waves that the mesh misses, so their shares, and those of the lowest frequencies, depend on the mesh.", "Tunnelling between branches is in the conductivity, and is left out of the shares of the heat and of the medians.", "Hydrogen's zero-point motion is large, and its effect on the force constants is left out. In our test, r²SCAN gave LiH 1.5 times its measured conductivity, and NaH 3 times a pressed pellet's.", "Wavevectors q are in the reciprocal axes of the conventional cell.", "The remaining notes are on the crystal's structure and ground state.", "In a chromate or an alkali metal's vanadate, the gap in r²SCAN can be too wide, as four were by 15 to 23% in our tests."], "caution": "Some of these results are doubtful; see the notes after them.", "structure": {"cell": {"a": 4.729, "b": 13.181, "c": 7.228, "beta": 111.58}, "sites": [["La", "4e", 0.1664, 0.058, 0.2999], ["Cr", "4e", 0.4092, 0.1478, 0.8823], ["O", "4e", 0.1834, 0.0692, 0.9482], ["O", "4e", 0.2302, 0.5812, 0.0515], ["O", "4e", 0.2505, 0.2417, 0.3198], ["O", "4e", 0.2752, 0.6615, 0.4319], ["O", "4e", 0.472, 0.0962, 0.6943], ["H", "4e", 0.2176, 0.6486, -0.0043]], "relaxed_in": "r²SCAN", "starting_structure": "a measured one from the Crystallography Open Database"}, "values": {"conductivity_W_per_m_K": 1.6, "conductivity_by_axis_W_per_m_K": {"a": 1.8, "b": 1.2, "c": 1.7}, "principal_conductivities_W_per_m_K": [1.2, 1.6, 1.8], "isotopically_pure_conductivity_W_per_m_K": 1.6, "conductivity_in_100_nm_grains_W_per_m_K": 1.4, "conductivity_by_axis_within_one_100_nm_grain_W_per_m_K": {"a": 1.6, "b": 1.1, "c": 1.5}, "frequency_below_which_heat_is_carried_in_100_nm_grains_cm-1": {"50%": 52, "90%": 247}, "percent_of_heat_by_the_lowest_three_branches_in_100_nm_grains": 48, "lattice_thermal_diffusivity_mm2_per_s": 0.7, "isochoric_heat_capacity_MJ_per_m3_K": 2.22, "heat_carriers": {"median_free_path_nm": 10, "median_speed_km_per_s": 2.5, "median_lifetime_ps": 3.5, "percent_of_heat_capacity_that_carries_half_the_heat": 0.92}, "frequency_below_which_heat_is_carried_cm-1": {"50%": 48, "90%": 195}, "percent_of_heat_by_frequency_cm-1": {"0 to 50": 51, "50 to 100": 26, "100 to 150": 9, "150 to 200": 4, "200 to 250": 1, "250 to 300": 1, "300 to 350": 1, "350 to 400": 1, "400 to 450": 1, "over 450": 4}, "percent_of_heat_by_branch": {"1": 20, "2": 18, "3": 14, "4": 10, "5": 8, "6": 2, "7 to 96": 27}, "modes_that_carry_the_most_heat": [{"branch": 1, "at": "q = (0, 1/3, 1/7)", "equivalent_wavevectors": 4, "frequency_cm-1": 28, "speed_km_per_s": 3.6, "lifetime_ps": 7.0, "percent_of_heat": 2.8}, {"branch": 2, "at": "q = (0, 0, 1/7)", "equivalent_wavevectors": 2, "frequency_cm-1": 23, "speed_km_per_s": 3.2, "lifetime_ps": 19, "percent_of_heat": 2.7}, {"branch": 1, "at": "q = (1/9, 1/3, 0)", "equivalent_wavevectors": 4, "frequency_cm-1": 26, "speed_km_per_s": 3.3, "lifetime_ps": 8.2, "percent_of_heat": 2.6}, {"branch": 4, "at": "q = (1/9, 0, 0)", "equivalent_wavevectors": 2, "frequency_cm-1": 43, "speed_km_per_s": 4.8, "lifetime_ps": 6.2, "percent_of_heat": 2.4}, {"branch": 4, "at": "q = (0, 1/3, 0)", "equivalent_wavevectors": 2, "frequency_cm-1": 43, "speed_km_per_s": 4.9, "lifetime_ps": 5.2, "percent_of_heat": 2.4}, {"branch": 3, "at": "q = (1/9, 0, −1/7)", "equivalent_wavevectors": 2, "frequency_cm-1": 47, "speed_km_per_s": 5.1, "lifetime_ps": 5.5, "percent_of_heat": 2.3}, {"branch": 1, "at": "q = (0, 0, 1/7)", "equivalent_wavevectors": 2, "frequency_cm-1": 16, "speed_km_per_s": 2.6, "lifetime_ps": 23, "percent_of_heat": 2.2}, {"branch": 2, "at": "q = (1/9, 0, 0)", "equivalent_wavevectors": 2, "frequency_cm-1": 24, "speed_km_per_s": 3.5, "lifetime_ps": 10, "percent_of_heat": 2.1}], "heat_capacity_weighted_anharmonic_linewidth_percent_of_frequency": 3.6, "cubic_forces_at_classical_thermal_displacements_percent_of_harmonic": 16, "four_phonon_percent_of_heat_carrying_phonons_scattering": 13, "tunnelling_percent_of_conductivity": 26}, "ground_state": {"method": "r²SCAN", "program": "dft", "energy_above_hull_meV_per_atom": 0, "magnetic_order": "none"}, "notes_on_the_results": {"notes": ["The isotopes' scattering is by Tamura's formula, with each atom's density of modes from our own sum over 10,416 wavevectors, in place of phono3py's widths.", "The four-phonon rates are our own sum of the golden rule. Beside the quartic constants, their amplitude has the cubic ones in second order, which cancel much of the quartic term where stiff bonds swing.", "Resonances, which the three-phonon rates already count, are subtracted from the four-phonon ones, and a rate that then falls below zero is set to zero.", "The direction of the lowest principal value lies along b.", "The conductivity along b may not be converged, since the mesh of phonons has no more wavevectors along b than the coarser one that checks it.", "The conductivity would be 13% higher without four-phonon scattering, and unchanged in the relaxation-time approximation.", "Our own correction for the longest sound waves, which phono3py's mesh samples poorly, gives 12% of the conductivity.", "The grains' walls are taken to scatter every phonon. The conductivity in grains includes 0.40 W/(m K) of tunnelling, which was calculated again with the walls' scattering added to the modes' widths. The values by axis within one grain include tunnelling.", "Tunnelling isn't calculated again for the mean values without four-phonon scattering and with one isotope of each element, but is held at 0.40 W/(m K).", "By the fitted force constants, the lowest optical mode at Γ is 25 cm⁻¹, moving the atoms mostly along c, with 50% of its kinetic energy on La, 30% on O and 20% on Cr; and the lowest mode of the waves that double the cell, at q = (0, 1/2, 0), is 16 cm⁻¹, moving the atoms mostly along c, with 50% of its kinetic energy on La, 30% on O and 20% on Cr. Under 40 cm⁻¹ the fit can be off by tens of cm⁻¹, and can hide a weak instability. A mode can be low because its atoms are heavy, so these shares needn't show which atom is held most loosely.", "In its harmonic spectrum, by frozen waves, a mode at Γ or on the zone's boundary is too soft, beside the calculation's noise, to be sure of its frequency or that it's real."]}, "run_times": {"this_property": ["Drawing of randomly displaced supercells: 3 s on 4 vCPUs (AMD EPYC).", "r²SCAN single point, 74 runs: from 8 s (96 atoms, 3 k-points) to 47 s (160 atoms, 6 k-points) on 16 vCPUs, summing to 21 min.", "r²SCAN DFPT permittivity and Born charges with their ground state (32 atoms, 40 k-points, further k-points of its own for the field's response): 29 s on 16 vCPUs (AMD EPYC).", "phono3py and our own script, phonon Boltzmann transport with three-phonon scattering and randomly sampled four-phonon processes, after a fit of force constants to given forces (32 atoms, 189 three-phonon q-points): 45 min on 16 vCPUs (AMD EPYC).", "Together these used 18 vCPU-hours."]}}